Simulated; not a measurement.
{"material": "amorphous Be₂Y₂O₅ on 4H-SiC", "family": "amorphous insulators on GaN and silicon carbide", "design": {"channel": "4H-SiC", "host": "Y", "guest": "Be", "share": 0.5, "nitrogen": 0}, "what": "one periodic stack of amorphous Be₂Y₂O₅ and 4H-SiC(0001), with two interfaces", "formula": "Be24Y24C120H24O72Si120", "method": "Quenched from the melt with the learned potential PET-MAD, and partly relaxed in r²SCAN with the channel's inner planes held. The barriers use this stack's line-up, HSE06 edges for the channel, and dielectric-dependent PBE0 edges for the vibrating glass. The channel is two mirrored halves, whose backs are capped with hydrogen and face each other across a gap.", "check_against_measurements": {"summary": "Barriers for holes were compared with 18 photoemission values from three groups, mostly of simple oxides on GaN. A change of insulator within one group's values was 0.63 eV off, against 1.03 eV for predicting no change, but among the metal oxides alone it was hardly better than predicting no change. Barriers for electrons failed the same check (1.6 eV off, no better than no change), and oxynitrides, the interface's own dipole and the other properties are unchecked.", "properties": {"barrier for holes": {"bar": "missed, with an error in a change of 0.63 eV, where 0.5 was allowed and predicting no change gives 1.03", "least_change_taken_as_resolved": "0.65 eV"}}, "failed": {"barrier for electrons": "an error in a change of 1.63 eV, against a bar of 0.50 and 1.60 for predicting no change"}}, "known_limit": "Against 12 measured cases on GaN and SiC, ten of this method's conduction edges were within about 0.8 eV, as often high as low. MgO's was about 3 eV too low, and that of an oxide of Al and Ti 1.5 eV too high. So a change in the barrier for electrons between insulators was no better than predicting none.", "caveats": ["By our own rule, a cell is partly crystallised if its cations' strongest Bragg peak is over half a perfect crystal's. Glassy ones have 0.15 to 0.4 of it, and some lie between.", "The hybrid's gaps of these glasses can miss those of real films by about 2 eV either way. Silica's is 9.9 eV against a measured 8.9 (Afanas'ev and Stesmans, 2000), and MgO's barriers on GaN are 2.3 eV for holes and 0.1 for electrons, against a measured 1.2 and 2.8 (Supardan and colleagues, 2019)."], "quench_ps": 13.8, "partly_crystallised": false, "strongest_bragg_peak_of_the_cations": 0.319, "barriers_ev": {"electrons": 0.837, "holes": 2.606}, "r2scan_gap_at_one_k_point_ev": 2.854, "largest_force_left_ev_angstrom": 0.052, "structure_from_learned_potential": {"lattice_angstrom": [[9.228, 5.328, 0.0], [-9.228, 5.328, 0.0], [0.0, 0.0, 44.089]], "sites_fractional": [["Si", 0.9993, 0.495, 0.6211], ["Si", 0.1656, 0.8333, 0.6243], ["Si", 0.992, 0.9932, 0.6197], ["Si", 0.1654, 0.3279, 0.6218], ["Si", 0.3333, 0.6639, 0.6237], ["Si", 0.336, 0.1678, 0.622], ["Si", 0.5007, 0.497, 0.621], ["Si", 0.6656, 0.8297, 0.6196], ["Si", 0.5022, 0.0, 0.6224], ["Si", 0.6707, 0.3269, 0.6212], ["Si", 0.8327, 0.6558, 0.6218], ["Si", 0.8297, 0.1594, 0.6208], ["C", 0.1673, 0.6661, 0.6092], ["C", 0.3332, 0.9985, 0.609], ["C", 0.1655, 0.1613, 0.6077], ["C", 0.3326, 0.4976, 0.6081], ["C", 0.497, 0.8302, 0.6081], ["C", 0.5032, 0.3311, 0.6076], ["C", 0.6675, 0.6626, 0.6074], ["C", 0.8302, 0.9963, 0.6053], ["C", 0.6658, 0.1618, 0.6064], ["C", 0.8333, 0.4934, 0.6061], ["C", 0.9983, 0.8281, 0.6082], ["C", 0.999, 0.3281, 0.6076], ["Si", 0.1671, 0.6671, 0.5653], ["Si", 0.333, 0.9996, 0.5652], ["Si", 0.1666, 0.1659, 0.5646], ["Si", 0.333, 0.5, 0.5649], ["Si", 0.4989, 0.8327, 0.5648], ["Si", 0.5007, 0.3329, 0.5645], ["Si", 0.667, 0.6658, 0.5644], ["Si", 0.8327, 0.9997, 0.5635], ["Si", 0.6664, 0.1658, 0.5641], ["Si", 0.8331, 0.4987, 0.564], ["Si", 0.9999, 0.8321, 0.5648], ["Si", 0.9996, 0.3324, 0.5646], ["C", 0.1667, 0.5, 0.5503], ["C", 0.3333, 0.8333, 0.5503], ["C", 0.1667, 1.0, 0.5503], ["C", 0.3333, 0.3333, 0.5503], ["C", 0.5, 0.6667, 0.5503], ["C", 0.5, 0.1667, 0.5503], ["C", 0.6667, 0.5, 0.5503], ["C", 0.8333, 0.8333, 0.5503], ["C", 0.6667, 1.0, 0.5503], ["C", 0.8333, 0.3333, 0.5503], ["C", 0.0, 0.6667, 0.5503], ["C", 0.0, 0.1667, 0.5503], ["Si", 0.1667, 0.5, 0.5073], ["Si", 0.3333, 0.8333, 0.5073], ["Si", 0.1667, 1.0, 0.5073], ["Si", 0.3333, 0.3333, 0.5073], ["Si", 0.5, 0.6667, 0.5073], ["Si", 0.5, 0.1667, 0.5073], ["Si", 0.6667, 0.5, 0.5073], ["Si", 0.8333, 0.8333, 0.5073], ["Si", 0.6667, 1.0, 0.5073], ["Si", 0.8333, 0.3333, 0.5073], ["Si", 0.0, 0.6667, 0.5073], ["Si", 0.0, 0.1667, 0.5073], ["C", 0.1667, 0.6667, 0.493], ["C", 0.3333, 0.0, 0.493], ["C", 0.1667, 0.1667, 0.493], ["C", 0.3333, 0.5, 0.493], ["C", 0.5, 0.8333, 0.493], ["C", 0.5, 0.3333, 0.493], ["C", 0.6667, 0.6667, 0.493], ["C", 0.8333, 0.0, 0.493], ["C", 0.6667, 0.1667, 0.493], ["C", 0.8333, 0.5, 0.493], ["C", 0.0, 0.8333, 0.493], ["C", 0.0, 0.3333, 0.493], ["Si", 0.1667, 0.6667, 0.4502], ["Si", 0.3333, 0.0, 0.4502], ["Si", 0.1667, 0.1667, 0.4502], ["Si", 0.3333, 0.5, 0.4502], ["Si", 0.5, 0.8333, 0.4502], ["Si", 0.5, 0.3333, 0.4502], ["Si", 0.6667, 0.6667, 0.4502], ["Si", 0.8333, 0.0, 0.4502], ["Si", 0.6667, 0.1667, 0.4502], ["Si", 0.8333, 0.5, 0.4502], ["Si", 0.0, 0.8333, 0.4502], ["Si", 0.0, 0.3333, 0.4502], ["C", 1.0, 0.5, 0.4361], ["C", 0.1667, 0.8333, 0.4361], ["C", 0.0, 0.0, 0.4361], ["C", 0.1667, 0.3333, 0.4361], ["C", 0.3333, 0.6667, 0.4361], ["C", 0.3333, 0.1667, 0.4361], ["C", 0.5, 0.5, 0.4361], ["C", 0.6667, 0.8333, 0.4361], ["C", 0.5, 1.0, 0.4361], ["C", 0.6667, 0.3333, 0.4361], ["C", 0.8333, 0.6667, 0.4361], ["C", 0.8333, 0.1667, 0.4361], ["Si", 1.0, 0.5, 0.3931], ["Si", 0.1667, 0.8333, 0.3931], ["Si", 0.0, 0.0, 0.3931], ["Si", 0.1667, 0.3333, 0.3931], ["Si", 0.3333, 0.6667, 0.3931], ["Si", 0.3333, 0.1667, 0.3931], ["Si", 0.5, 0.5, 0.3931], ["Si", 0.6667, 0.8333, 0.3931], ["Si", 0.5, 1.0, 0.3931], ["Si", 0.6667, 0.3333, 0.3931], ["Si", 0.8333, 0.6667, 0.3931], ["Si", 0.8333, 0.1667, 0.3931], ["C", 0.1667, 0.6667, 0.3788], ["C", 0.3333, 0.0, 0.3788], ["C", 0.1667, 0.1667, 0.3788], ["C", 0.3333, 0.5, 0.3788], ["C", 0.5, 0.8333, 0.3788], ["C", 0.5, 0.3333, 0.3788], ["C", 0.6667, 0.6667, 0.3788], ["C", 0.8333, 0.0, 0.3788], ["C", 0.6667, 0.1667, 0.3788], ["C", 0.8333, 0.5, 0.3788], ["C", 0.0, 0.8333, 0.3788], ["C", 0.0, 0.3333, 0.3788], ["H", 0.1667, 0.6667, 0.3546], ["H", 0.3333, 0.0, 0.3546], ["H", 0.1667, 0.1667, 0.3546], ["H", 0.3333, 0.5, 0.3546], ["H", 0.5, 0.8333, 0.3546], ["H", 0.5, 0.3333, 0.3546], ["H", 0.6667, 0.6667, 0.3546], ["H", 0.8333, 0.0, 0.3546], ["H", 0.6667, 0.1667, 0.3546], ["H", 0.8333, 0.5, 0.3546], ["H", 0.0, 0.8333, 0.3546], ["H", 0.0, 0.3333, 0.3546], ["Si", 0.9983, 0.5036, 0.0031], ["Si", 0.1647, 0.8422, 0.9989], ["Si", 0.9993, 0.0049, 0.0009], ["Si", 0.1645, 0.3391, 0.0009], ["Si", 0.3317, 0.6747, 0.9995], ["Si", 0.3294, 0.1692, 0.9975], ["Si", 0.4963, 0.507, 0.9998], ["Si", 0.6685, 0.8383, 0.9991], ["Si", 0.5021, 0.0085, 0.998], ["Si", 0.6673, 0.3406, 0.9994], ["Si", 0.8324, 0.6686, 0.9994], ["Si", 0.8374, 0.1769, 0.9992], ["C", 0.1661, 0.6751, 0.0139], ["C", 0.3335, 0.0055, 0.0132], ["C", 0.1668, 0.1718, 0.0139], ["C", 0.3308, 0.5064, 0.0143], ["C", 0.5012, 0.8393, 0.0129], ["C", 0.4962, 0.3368, 0.0126], ["C", 0.6666, 0.6706, 0.0138], ["C", 0.833, 0.0065, 0.0135], ["C", 0.6686, 0.1727, 0.0131], ["C", 0.8319, 0.5046, 0.0152], ["C", 0.9979, 0.8368, 0.0141], ["C", 0.9998, 0.3371, 0.0159], ["Si", 0.1672, 0.6689, 0.057], ["Si", 0.3335, 0.0012, 0.0564], ["Si", 0.1673, 0.1676, 0.0569], ["Si", 0.333, 0.5013, 0.0571], ["Si", 0.5003, 0.8345, 0.0564], ["Si", 0.4988, 0.3334, 0.0563], ["Si", 0.6667, 0.6673, 0.0568], ["Si", 0.833, 0.0012, 0.0568], ["Si", 0.667, 0.1675, 0.0565], ["Si", 0.8326, 0.5007, 0.0575], ["Si", 0.9997, 0.8336, 0.057], ["Si", 0.9996, 0.3332, 0.0579], ["C", 0.1667, 0.5, 0.0713], ["C", 0.3333, 0.8333, 0.0713], ["C", 0.1667, 1.0, 0.0713], ["C", 0.3333, 0.3333, 0.0713], ["C", 0.5, 0.6667, 0.0713], ["C", 0.5, 0.1667, 0.0713], ["C", 0.6667, 0.5, 0.0713], ["C", 0.8333, 0.8333, 0.0713], ["C", 0.6667, 1.0, 0.0713], ["C", 0.8333, 0.3333, 0.0713], ["C", 0.0, 0.6667, 0.0713], ["C", 0.0, 0.1667, 0.0713], ["Si", 0.1667, 0.5, 0.1142], ["Si", 0.3333, 0.8333, 0.1142], ["Si", 0.1667, 1.0, 0.1142], ["Si", 0.3333, 0.3333, 0.1142], ["Si", 0.5, 0.6667, 0.1142], ["Si", 0.5, 0.1667, 0.1142], ["Si", 0.6667, 0.5, 0.1142], ["Si", 0.8333, 0.8333, 0.1142], ["Si", 0.6667, 1.0, 0.1142], ["Si", 0.8333, 0.3333, 0.1142], ["Si", 0.0, 0.6667, 0.1142], ["Si", 0.0, 0.1667, 0.1142], ["C", 0.1667, 0.6667, 0.1285], ["C", 0.3333, 0.0, 0.1285], ["C", 0.1667, 0.1667, 0.1285], ["C", 0.3333, 0.5, 0.1285], ["C", 0.5, 0.8333, 0.1285], ["C", 0.5, 0.3333, 0.1285], ["C", 0.6667, 0.6667, 0.1285], ["C", 0.8333, 0.0, 0.1285], ["C", 0.6667, 0.1667, 0.1285], ["C", 0.8333, 0.5, 0.1285], ["C", 0.0, 0.8333, 0.1285], ["C", 0.0, 0.3333, 0.1285], ["Si", 0.1667, 0.6667, 0.1713], ["Si", 0.3333, 0.0, 0.1713], ["Si", 0.1667, 0.1667, 0.1713], ["Si", 0.3333, 0.5, 0.1713], ["Si", 0.5, 0.8333, 0.1713], ["Si", 0.5, 0.3333, 0.1713], ["Si", 0.6667, 0.6667, 0.1713], ["Si", 0.8333, 0.0, 0.1713], ["Si", 0.6667, 0.1667, 0.1713], ["Si", 0.8333, 0.5, 0.1713], ["Si", 0.0, 0.8333, 0.1713], ["Si", 0.0, 0.3333, 0.1713], ["C", 1.0, 0.5, 0.1855], ["C", 0.1667, 0.8333, 0.1855], ["C", 0.0, 0.0, 0.1855], ["C", 0.1667, 0.3333, 0.1855], ["C", 0.3333, 0.6667, 0.1855], ["C", 0.3333, 0.1667, 0.1855], ["C", 0.5, 0.5, 0.1855], ["C", 0.6667, 0.8333, 0.1855], ["C", 0.5, 1.0, 0.1855], ["C", 0.6667, 0.3333, 0.1855], ["C", 0.8333, 0.6667, 0.1855], ["C", 0.8333, 0.1667, 0.1855], ["Si", 1.0, 0.5, 0.2284], ["Si", 0.1667, 0.8333, 0.2284], ["Si", 0.0, 0.0, 0.2284], ["Si", 0.1667, 0.3333, 0.2284], ["Si", 0.3333, 0.6667, 0.2284], ["Si", 0.3333, 0.1667, 0.2284], ["Si", 0.5, 0.5, 0.2284], ["Si", 0.6667, 0.8333, 0.2284], ["Si", 0.5, 1.0, 0.2284], ["Si", 0.6667, 0.3333, 0.2284], ["Si", 0.8333, 0.6667, 0.2284], ["Si", 0.8333, 0.1667, 0.2284], ["C", 0.1667, 0.6667, 0.2427], ["C", 0.3333, 0.0, 0.2427], ["C", 0.1667, 0.1667, 0.2427], ["C", 0.3333, 0.5, 0.2427], ["C", 0.5, 0.8333, 0.2427], ["C", 0.5, 0.3333, 0.2427], ["C", 0.6667, 0.6667, 0.2427], ["C", 0.8333, 0.0, 0.2427], ["C", 0.6667, 0.1667, 0.2427], ["C", 0.8333, 0.5, 0.2427], ["C", 0.0, 0.8333, 0.2427], ["C", 0.0, 0.3333, 0.2427], ["H", 0.1667, 0.6667, 0.267], ["H", 0.3333, 0.0, 0.267], ["H", 0.1667, 0.1667, 0.267], ["H", 0.3333, 0.5, 0.267], ["H", 0.5, 0.8333, 0.267], ["H", 0.5, 0.3333, 0.267], ["H", 0.6667, 0.6667, 0.267], ["H", 0.8333, 0.0, 0.267], ["H", 0.6667, 0.1667, 0.267], ["H", 0.8333, 0.5, 0.267], ["H", 0.0, 0.8333, 0.267], ["H", 0.0, 0.3333, 0.267], ["O", 0.8754, 0.1107, 0.752], ["Be", 0.6736, 0.1514, 0.6744], ["O", 0.808, 0.9691, 0.7053], ["Be", 0.0854, 0.1178, 0.8919], ["O", 0.8878, 0.6579, 0.7573], ["O", 0.7361, 0.6798, 0.7143], ["Y", 0.5521, 0.4556, 0.8042], ["O", 0.4123, 0.0665, 0.9013], ["O", 0.4697, 0.059, 0.8324], ["O", 0.6054, 0.602, 0.8445], ["O", 0.336, 0.663, 0.6618], ["O", 0.1597, 0.8599, 0.9611], ["O", 0.9838, 0.5656, 0.8614], ["O", 0.7533, 0.2867, 0.8331], ["Be", 0.2275, 0.7271, 0.8104], ["O", 0.205, 0.0562, 0.8113], ["O", 0.0462, 0.3225, 0.833], ["Y", 0.3575, 0.8682, 0.6963], ["O", 0.6735, 0.8366, 0.6565], ["Be", 0.0632, 0.887, 0.8169], ["O", 0.7575, 0.3885, 0.9008], ["O", 0.1174, 0.2646, 0.7178], ["O", 0.5235, 0.3125, 0.8486], ["O", 0.5287, 0.8421, 0.8516], ["O", 0.6542, 0.8697, 0.7873], ["Y", 0.3346, 0.3548, 0.7457], ["Be", 0.1071, 0.7268, 0.8644], ["O", 0.8947, 0.0559, 0.8336], ["O", 0.1871, 0.1917, 0.8651], ["Y", 0.8577, 0.1816, 0.7979], ["O", 0.8064, 0.132, 0.658], ["O", 0.6853, 0.8433, 0.9619], ["Be", 0.7856, 0.0808, 0.7216], ["Y", 0.7606, 0.5303, 0.8636], ["O", 0.4031, 0.8538, 0.7958], ["O", 0.6709, 0.3509, 0.963], ["Y", 0.8476, 0.8627, 0.7477], ["O", 0.9665, 0.1598, 0.8903], ["O", 0.1289, 0.7716, 0.9008], ["Be", 0.4354, 0.8968, 0.834], ["O", 0.7929, 0.5392, 0.8109], ["O", 0.6911, 0.3165, 0.6588], ["O", 0.3333, 0.5365, 0.7237], ["O", 0.889, 0.3883, 0.7805], ["Y", 0.0501, 0.5895, 0.7612], ["O", 0.1667, 0.8447, 0.6619], ["Y", 0.3759, 0.0519, 0.7804], ["Be", 0.2007, 0.4591, 0.8227], ["Be", 0.3422, 0.6957, 0.8639], ["O", 0.8532, 0.702, 0.8994], ["O", 0.9886, 0.4856, 0.6583], ["Be", 0.1442, 0.008, 0.9475], ["O", 0.6142, 0.0937, 0.772], ["O", 0.4064, 0.0246, 0.7324], ["O", 0.0082, 0.0076, 0.9636], ["O", 0.4862, 0.522, 0.963], ["O", 0.5393, 0.5635, 0.7643], ["O", 0.0832, 0.995, 0.9107], ["Be", 0.5874, 0.2151, 0.8395], ["Y", 0.6697, 0.6673, 0.931], ["Y", 0.1523, 0.4737, 0.6913], ["O", 0.1517, 0.3494, 0.9636], ["Y", 0.4277, 0.6878, 0.7635], ["Be", 0.568, 0.9479, 0.7859], ["O", 0.963, 0.9885, 0.6566], ["Y", 0.2858, 0.0452, 0.8611], ["Y", 0.7301, 0.8367, 0.8321], ["O", 0.0482, 0.9368, 0.7209], ["O", 0.0605, 0.8542, 0.8544], ["Y", 0.937, 0.3545, 0.8754], ["O", 0.3251, 0.6824, 0.962], ["O", 0.0648, 0.4384, 0.9174], ["Be", 0.5521, 0.8207, 0.8859], ["Be", 0.2052, 0.2017, 0.8026], ["O", 0.3085, 0.153, 0.9595], ["Y", 0.3364, 0.8684, 0.9294], ["Be", 0.8212, 0.412, 0.8085], ["Be", 0.9033, 0.6889, 0.7927], ["O", 0.904, 0.8307, 0.8017], ["O", 0.5008, 0.4906, 0.6583], ["Be", 0.5726, 0.0877, 0.7368], ["O", 0.6853, 0.1407, 0.7109], ["O", 0.8662, 0.198, 0.9614], ["Be", 0.8096, 0.9806, 0.6707], ["O", 0.1559, 0.6765, 0.717], ["O", 0.503, 0.819, 0.723], ["Y", 0.3871, 0.4169, 0.8628], ["O", 0.1031, 0.7597, 0.7978], ["O", 0.2665, 0.7785, 0.8466], ["O", 0.8541, 0.4843, 0.7071], ["O", 0.1626, 0.3208, 0.6588], ["Y", 0.6826, 0.4684, 0.7344], ["O", 0.9942, 0.4884, 0.9666], ["O", 0.5177, 0.0184, 0.6598], ["Y", 0.5258, 0.2668, 0.9267], ["Be", 0.0244, 0.1786, 0.8505], ["Y", 0.1355, 0.112, 0.6876], ["Be", 0.452, 0.3447, 0.6751], ["Y", 0.8524, 0.0227, 0.9317], ["O", 0.8356, 0.6228, 0.6579], ["Be", 0.8336, 0.4613, 0.672], ["O", 0.6928, 0.8526, 0.9002], ["O", 0.345, 0.1923, 0.6596], ["Y", 0.9774, 0.7268, 0.6978], ["Y", 0.9457, 0.5826, 0.9276], ["Y", 0.3049, 0.5148, 0.9318], ["O", 0.1312, 0.1992, 0.773], ["Be", 0.019, 0.8359, 0.8927], ["O", 0.282, 0.539, 0.8538], ["O", 0.4831, 0.457, 0.9075], ["O", 0.3957, 0.7254, 0.8997], ["O", 0.5017, 0.0164, 0.9611], ["Be", 0.0373, 0.1872, 0.7467], ["O", 0.2138, 0.5783, 0.7952], ["O", 0.47, 0.3575, 0.7091], ["O", 0.311, 0.3681, 0.812], ["Be", 0.0116, 0.3619, 0.9508], ["O", 0.8326, 0.6614, 0.962], ["O", 0.4857, 0.2845, 0.7708], ["Y", 0.5528, 0.6797, 0.6933]]}, "structure_after_r2scan": {"lattice_angstrom": [[9.228, 5.328, 0.0], [-9.228, 5.328, 0.0], [0.0, 0.0, 44.089]], "sites_fractional": [["Si", 0.999, 0.4944, 0.6212], ["Si", 0.1662, 0.8317, 0.6242], ["Si", 0.9922, 0.9915, 0.6191], ["Si", 0.164, 0.3272, 0.622], ["Si", 0.3333, 0.6625, 0.6237], ["Si", 0.3338, 0.1661, 0.6224], ["Si", 0.4998, 0.495, 0.6208], ["Si", 0.6656, 0.8289, 0.6204], ["Si", 0.5019, 0.9996, 0.6224], ["Si", 0.67, 0.326, 0.6211], ["Si", 0.8326, 0.6555, 0.6218], ["Si", 0.8294, 0.1586, 0.6205], ["C", 0.1673, 0.6646, 0.6091], ["C", 0.3329, 0.9979, 0.6091], ["C", 0.1648, 0.161, 0.6077], ["C", 0.3321, 0.4963, 0.6081], ["C", 0.4975, 0.8296, 0.6084], ["C", 0.502, 0.3292, 0.6077], ["C", 0.667, 0.662, 0.6077], ["C", 0.8297, 0.9949, 0.6053], ["C", 0.6655, 0.1613, 0.6062], ["C", 0.8329, 0.4929, 0.6062], ["C", 0.9987, 0.8268, 0.608], ["C", 0.9983, 0.3277, 0.6075], ["Si", 0.1671, 0.6667, 0.5654], ["Si", 0.333, 0.9996, 0.5653], ["Si", 0.1666, 0.1658, 0.5646], ["Si", 0.3328, 0.4997, 0.5649], ["Si", 0.499, 0.8326, 0.565], ["Si", 0.5006, 0.3324, 0.5646], ["Si", 0.667, 0.6659, 0.5646], ["Si", 0.8323, 0.9993, 0.5635], ["Si", 0.6663, 0.1658, 0.5641], ["Si", 0.8331, 0.4985, 0.5641], ["Si", 1.0, 0.8317, 0.5648], ["Si", 0.9995, 0.3322, 0.5646], ["C", 0.1667, 0.5, 0.5503], ["C", 0.3333, 0.8333, 0.5503], ["C", 0.1667, 1.0, 0.5503], ["C", 0.3333, 0.3333, 0.5503], ["C", 0.5, 0.6667, 0.5503], ["C", 0.5, 0.1667, 0.5503], ["C", 0.6667, 0.5, 0.5503], ["C", 0.8333, 0.8333, 0.5503], ["C", 0.6667, 1.0, 0.5503], ["C", 0.8333, 0.3333, 0.5503], ["C", 0.0, 0.6667, 0.5503], ["C", 0.0, 0.1667, 0.5503], ["Si", 0.1667, 0.5, 0.5073], ["Si", 0.3333, 0.8333, 0.5073], ["Si", 0.1667, 1.0, 0.5073], ["Si", 0.3333, 0.3333, 0.5073], ["Si", 0.5, 0.6667, 0.5073], ["Si", 0.5, 0.1667, 0.5073], ["Si", 0.6667, 0.5, 0.5073], ["Si", 0.8333, 0.8333, 0.5073], ["Si", 0.6667, 1.0, 0.5073], ["Si", 0.8333, 0.3333, 0.5073], ["Si", 0.0, 0.6667, 0.5073], ["Si", 0.0, 0.1667, 0.5073], ["C", 0.1667, 0.6667, 0.493], ["C", 0.3333, 0.0, 0.493], ["C", 0.1667, 0.1667, 0.493], ["C", 0.3333, 0.5, 0.493], ["C", 0.5, 0.8333, 0.493], ["C", 0.5, 0.3333, 0.493], ["C", 0.6667, 0.6667, 0.493], ["C", 0.8333, 0.0, 0.493], ["C", 0.6667, 0.1667, 0.493], ["C", 0.8333, 0.5, 0.493], ["C", 0.0, 0.8333, 0.493], ["C", 0.0, 0.3333, 0.493], ["Si", 0.1667, 0.6667, 0.4502], ["Si", 0.3333, 0.0, 0.4502], ["Si", 0.1667, 0.1667, 0.4502], ["Si", 0.3333, 0.5, 0.4502], ["Si", 0.5, 0.8333, 0.4502], ["Si", 0.5, 0.3333, 0.4502], ["Si", 0.6667, 0.6667, 0.4502], ["Si", 0.8333, 0.0, 0.4502], ["Si", 0.6667, 0.1667, 0.4502], ["Si", 0.8333, 0.5, 0.4502], ["Si", 0.0, 0.8333, 0.4502], ["Si", 0.0, 0.3333, 0.4502], ["C", 1.0, 0.5, 0.4361], ["C", 0.1667, 0.8333, 0.4361], ["C", 0.0, 0.0, 0.4361], ["C", 0.1667, 0.3333, 0.4361], ["C", 0.3333, 0.6667, 0.4361], ["C", 0.3333, 0.1667, 0.4361], ["C", 0.5, 0.5, 0.4361], ["C", 0.6667, 0.8333, 0.4361], ["C", 0.5, 1.0, 0.4361], ["C", 0.6667, 0.3333, 0.4361], ["C", 0.8333, 0.6667, 0.4361], ["C", 0.8333, 0.1667, 0.4361], ["Si", 1.0, 0.5, 0.3931], ["Si", 0.1667, 0.8333, 0.3931], ["Si", 0.0, 0.0, 0.3931], ["Si", 0.1667, 0.3333, 0.3931], ["Si", 0.3333, 0.6667, 0.3931], ["Si", 0.3333, 0.1667, 0.3931], ["Si", 0.5, 0.5, 0.3931], ["Si", 0.6667, 0.8333, 0.3931], ["Si", 0.5, 1.0, 0.3931], ["Si", 0.6667, 0.3333, 0.3931], ["Si", 0.8333, 0.6667, 0.3931], ["Si", 0.8333, 0.1667, 0.3931], ["C", 0.1667, 0.6667, 0.3788], ["C", 0.3333, 0.0, 0.3788], ["C", 0.1667, 0.1667, 0.3788], ["C", 0.3333, 0.5, 0.3788], ["C", 0.5, 0.8333, 0.3788], ["C", 0.5, 0.3333, 0.3788], ["C", 0.6667, 0.6667, 0.3788], ["C", 0.8333, 0.0, 0.3788], ["C", 0.6667, 0.1667, 0.3788], ["C", 0.8333, 0.5, 0.3788], ["C", 0.0, 0.8333, 0.3788], ["C", 0.0, 0.3333, 0.3788], ["H", 0.1667, 0.6667, 0.3546], ["H", 0.3333, 0.0, 0.3546], ["H", 0.1667, 0.1667, 0.3546], ["H", 0.3333, 0.5, 0.3546], ["H", 0.5, 0.8333, 0.3546], ["H", 0.5, 0.3333, 0.3546], ["H", 0.6667, 0.6667, 0.3546], ["H", 0.8333, 0.0, 0.3546], ["H", 0.6667, 0.1667, 0.3546], ["H", 0.8333, 0.5, 0.3546], ["H", 0.0, 0.8333, 0.3546], ["H", 0.0, 0.3333, 0.3546], ["Si", 0.9995, 0.5022, 0.0035], ["Si", 0.1659, 0.8405, 0.9994], ["Si", 0.001, 0.0039, 0.001], ["Si", 0.1657, 0.3379, 0.0014], ["Si", 0.3325, 0.6734, 0.9998], ["Si", 0.3305, 0.168, 0.9979], ["Si", 0.4976, 0.5065, 0.9999], ["Si", 0.6699, 0.8374, 0.9992], ["Si", 0.5027, 0.0078, 0.9981], ["Si", 0.6693, 0.3405, 0.9996], ["Si", 0.8342, 0.6682, 0.9998], ["Si", 0.8382, 0.1756, 0.9995], ["C", 0.1669, 0.6737, 0.0141], ["C", 0.3345, 0.0045, 0.0135], ["C", 0.1679, 0.171, 0.014], ["C", 0.332, 0.5055, 0.0145], ["C", 0.5024, 0.8388, 0.0128], ["C", 0.4978, 0.3365, 0.0125], ["C", 0.6678, 0.67, 0.0138], ["C", 0.8344, 0.0055, 0.0135], ["C", 0.6693, 0.1721, 0.0131], ["C", 0.8334, 0.504, 0.0153], ["C", 0.9993, 0.8363, 0.0143], ["C", 0.0007, 0.336, 0.0162], ["Si", 0.1672, 0.6687, 0.0571], ["Si", 0.3336, 0.0009, 0.0565], ["Si", 0.1674, 0.1674, 0.057], ["Si", 0.333, 0.501, 0.0571], ["Si", 0.5005, 0.8343, 0.0563], ["Si", 0.499, 0.3332, 0.0563], ["Si", 0.6669, 0.6671, 0.0568], ["Si", 0.8333, 0.001, 0.0568], ["Si", 0.6672, 0.1673, 0.0565], ["Si", 0.8328, 0.5005, 0.0575], ["Si", 0.9998, 0.8334, 0.057], ["Si", 0.9997, 0.3329, 0.058], ["C", 0.1667, 0.5, 0.0713], ["C", 0.3333, 0.8333, 0.0713], ["C", 0.1667, 1.0, 0.0713], ["C", 0.3333, 0.3333, 0.0713], ["C", 0.5, 0.6667, 0.0713], ["C", 0.5, 0.1667, 0.0713], ["C", 0.6667, 0.5, 0.0713], ["C", 0.8333, 0.8333, 0.0713], ["C", 0.6667, 1.0, 0.0713], ["C", 0.8333, 0.3333, 0.0713], ["C", 0.0, 0.6667, 0.0713], ["C", 0.0, 0.1667, 0.0713], ["Si", 0.1667, 0.5, 0.1142], ["Si", 0.3333, 0.8333, 0.1142], ["Si", 0.1667, 1.0, 0.1142], ["Si", 0.3333, 0.3333, 0.1142], ["Si", 0.5, 0.6667, 0.1142], ["Si", 0.5, 0.1667, 0.1142], ["Si", 0.6667, 0.5, 0.1142], ["Si", 0.8333, 0.8333, 0.1142], ["Si", 0.6667, 1.0, 0.1142], ["Si", 0.8333, 0.3333, 0.1142], ["Si", 0.0, 0.6667, 0.1142], ["Si", 0.0, 0.1667, 0.1142], ["C", 0.1667, 0.6667, 0.1285], ["C", 0.3333, 0.0, 0.1285], ["C", 0.1667, 0.1667, 0.1285], ["C", 0.3333, 0.5, 0.1285], ["C", 0.5, 0.8333, 0.1285], ["C", 0.5, 0.3333, 0.1285], ["C", 0.6667, 0.6667, 0.1285], ["C", 0.8333, 0.0, 0.1285], ["C", 0.6667, 0.1667, 0.1285], ["C", 0.8333, 0.5, 0.1285], ["C", 0.0, 0.8333, 0.1285], ["C", 0.0, 0.3333, 0.1285], ["Si", 0.1667, 0.6667, 0.1713], ["Si", 0.3333, 0.0, 0.1713], ["Si", 0.1667, 0.1667, 0.1713], ["Si", 0.3333, 0.5, 0.1713], ["Si", 0.5, 0.8333, 0.1713], ["Si", 0.5, 0.3333, 0.1713], ["Si", 0.6667, 0.6667, 0.1713], ["Si", 0.8333, 0.0, 0.1713], ["Si", 0.6667, 0.1667, 0.1713], ["Si", 0.8333, 0.5, 0.1713], ["Si", 0.0, 0.8333, 0.1713], ["Si", 0.0, 0.3333, 0.1713], ["C", 1.0, 0.5, 0.1855], ["C", 0.1667, 0.8333, 0.1855], ["C", 0.0, 0.0, 0.1855], ["C", 0.1667, 0.3333, 0.1855], ["C", 0.3333, 0.6667, 0.1855], ["C", 0.3333, 0.1667, 0.1855], ["C", 0.5, 0.5, 0.1855], ["C", 0.6667, 0.8333, 0.1855], ["C", 0.5, 1.0, 0.1855], ["C", 0.6667, 0.3333, 0.1855], ["C", 0.8333, 0.6667, 0.1855], ["C", 0.8333, 0.1667, 0.1855], ["Si", 1.0, 0.5, 0.2284], ["Si", 0.1667, 0.8333, 0.2284], ["Si", 0.0, 0.0, 0.2284], ["Si", 0.1667, 0.3333, 0.2284], ["Si", 0.3333, 0.6667, 0.2284], ["Si", 0.3333, 0.1667, 0.2284], ["Si", 0.5, 0.5, 0.2284], ["Si", 0.6667, 0.8333, 0.2284], ["Si", 0.5, 1.0, 0.2284], ["Si", 0.6667, 0.3333, 0.2284], ["Si", 0.8333, 0.6667, 0.2284], ["Si", 0.8333, 0.1667, 0.2284], ["C", 0.1667, 0.6667, 0.2427], ["C", 0.3333, 0.0, 0.2427], ["C", 0.1667, 0.1667, 0.2427], ["C", 0.3333, 0.5, 0.2427], ["C", 0.5, 0.8333, 0.2427], ["C", 0.5, 0.3333, 0.2427], ["C", 0.6667, 0.6667, 0.2427], ["C", 0.8333, 0.0, 0.2427], ["C", 0.6667, 0.1667, 0.2427], ["C", 0.8333, 0.5, 0.2427], ["C", 0.0, 0.8333, 0.2427], ["C", 0.0, 0.3333, 0.2427], ["H", 0.1667, 0.6667, 0.267], ["H", 0.3333, 0.0, 0.267], ["H", 0.1667, 0.1667, 0.267], ["H", 0.3333, 0.5, 0.267], ["H", 0.5, 0.8333, 0.267], ["H", 0.5, 0.3333, 0.267], ["H", 0.6667, 0.6667, 0.267], ["H", 0.8333, 0.0, 0.267], ["H", 0.6667, 0.1667, 0.267], ["H", 0.8333, 0.5, 0.267], ["H", 0.0, 0.8333, 0.267], ["H", 0.0, 0.3333, 0.267], ["O", 0.8768, 0.1121, 0.7522], ["Be", 0.6746, 0.1496, 0.674], ["O", 0.8399, 0.9916, 0.7042], ["Be", 0.0956, 0.1117, 0.893], ["O", 0.8917, 0.6554, 0.7579], ["O", 0.7401, 0.6863, 0.7151], ["Y", 0.5494, 0.4374, 0.8047], ["O", 0.4158, 0.0581, 0.9013], ["O", 0.4799, 0.0547, 0.833], ["O", 0.612, 0.5955, 0.8444], ["O", 0.3369, 0.6605, 0.662], ["O", 0.1623, 0.8568, 0.9614], ["O", 0.9902, 0.5607, 0.8581], ["O", 0.7634, 0.2832, 0.8334], ["Be", 0.254, 0.7319, 0.8108], ["O", 0.2105, 0.0574, 0.8113], ["O", 0.0586, 0.3188, 0.8344], ["Y", 0.3641, 0.8653, 0.696], ["O", 0.6746, 0.836, 0.6576], ["Be", 0.0771, 0.8814, 0.8157], ["O", 0.7693, 0.3855, 0.9006], ["O", 0.1208, 0.2696, 0.7191], ["O", 0.5312, 0.3059, 0.8492], ["O", 0.5422, 0.8404, 0.8527], ["O", 0.6727, 0.8691, 0.7872], ["Y", 0.336, 0.3511, 0.7463], ["Be", 0.1149, 0.7206, 0.8637], ["O", 0.9039, 0.053, 0.8349], ["O", 0.1978, 0.1873, 0.8663], ["Y", 0.8767, 0.1848, 0.7992], ["O", 0.8064, 0.1306, 0.6576], ["O", 0.6891, 0.8422, 0.9619], ["Be", 0.7957, 0.0872, 0.721], ["Y", 0.7663, 0.5238, 0.8639], ["O", 0.4259, 0.8506, 0.7974], ["O", 0.6758, 0.3531, 0.963], ["Y", 0.8565, 0.8697, 0.7471], ["O", 0.9794, 0.158, 0.891], ["O", 0.1308, 0.7579, 0.9008], ["Be", 0.4512, 0.8954, 0.8351], ["O", 0.7908, 0.529, 0.8102], ["O", 0.6909, 0.3158, 0.6587], ["O", 0.3381, 0.5372, 0.7244], ["O", 0.914, 0.3961, 0.7828], ["Y", 0.0665, 0.6022, 0.7635], ["O", 0.1694, 0.8402, 0.6618], ["Y", 0.3755, 0.0346, 0.7814], ["Be", 0.2136, 0.4564, 0.8236], ["Be", 0.3512, 0.6922, 0.8653], ["O", 0.8587, 0.6965, 0.8992], ["O", 0.9892, 0.4866, 0.6586], ["Be", 0.1469, 0.0017, 0.948], ["O", 0.6218, 0.0907, 0.7723], ["O", 0.4109, 0.013, 0.7333], ["O", 0.012, 0.0056, 0.9637], ["O", 0.4879, 0.5225, 0.9631], ["O", 0.5434, 0.5538, 0.7651], ["O", 0.0914, 0.9866, 0.911], ["Be", 0.5977, 0.2101, 0.8402], ["Y", 0.6737, 0.6634, 0.9314], ["Y", 0.1536, 0.4757, 0.6917], ["O", 0.1539, 0.3471, 0.964], ["Y", 0.4425, 0.6871, 0.7638], ["Be", 0.5863, 0.9481, 0.7861], ["O", 0.9627, 0.9831, 0.6558], ["Y", 0.2946, 0.0408, 0.8608], ["Y", 0.7404, 0.8332, 0.8335], ["O", 0.058, 0.9368, 0.7214], ["O", 0.072, 0.8483, 0.8541], ["Y", 0.9496, 0.3557, 0.8757], ["O", 0.3252, 0.6793, 0.9623], ["O", 0.0687, 0.4357, 0.9181], ["Be", 0.563, 0.8194, 0.8868], ["Be", 0.208, 0.2003, 0.8035], ["O", 0.3109, 0.1507, 0.9599], ["Y", 0.3378, 0.8617, 0.93], ["Be", 0.8354, 0.4118, 0.8098], ["Be", 0.8741, 0.6731, 0.7918], ["O", 0.9128, 0.8229, 0.8027], ["O", 0.4994, 0.4861, 0.6581], ["Be", 0.5781, 0.0823, 0.7374], ["O", 0.6879, 0.1376, 0.7106], ["O", 0.8682, 0.1956, 0.9616], ["Be", 0.8142, 0.9822, 0.6699], ["O", 0.1586, 0.6746, 0.7172], ["O", 0.5173, 0.8183, 0.7228], ["Y", 0.3973, 0.4138, 0.8639], ["O", 0.1514, 0.7886, 0.7962], ["O", 0.2803, 0.7755, 0.8474], ["O", 0.853, 0.4861, 0.7064], ["O", 0.1589, 0.3209, 0.659], ["Y", 0.6854, 0.4705, 0.7341], ["O", 0.9967, 0.485, 0.9671], ["O", 0.518, 0.0181, 0.6597], ["Y", 0.5259, 0.255, 0.9281], ["Be", 0.0338, 0.1749, 0.8524], ["Y", 0.123, 0.1111, 0.6879], ["Be", 0.4501, 0.34, 0.675], ["Y", 0.8582, 0.022, 0.9324], ["O", 0.8354, 0.6233, 0.658], ["Be", 0.8327, 0.4619, 0.6714], ["O", 0.7047, 0.8512, 0.9004], ["O", 0.3384, 0.1888, 0.6601], ["Y", 0.9838, 0.7273, 0.6971], ["Y", 0.9451, 0.5762, 0.9288], ["Y", 0.3074, 0.511, 0.9326], ["O", 0.1261, 0.2044, 0.7752], ["Be", 0.0263, 0.8276, 0.8928], ["O", 0.2898, 0.5345, 0.8558], ["O", 0.4925, 0.4495, 0.9083], ["O", 0.4073, 0.7233, 0.9007], ["O", 0.5017, 0.0175, 0.9611], ["Be", 0.0386, 0.1943, 0.7477], ["O", 0.2298, 0.5793, 0.7964], ["O", 0.4735, 0.3615, 0.7089], ["O", 0.3161, 0.3661, 0.8133], ["Be", 0.0147, 0.3592, 0.9515], ["O", 0.8358, 0.6608, 0.9624], ["O", 0.4749, 0.2701, 0.7708], ["Y", 0.5498, 0.6683, 0.6927]]}, "definitions": "The barrier for holes is the channel's valence edge less the insulator's, and that for electrons is the insulator's conduction edge less the channel's. By our own rule, the glass's valence edge passes over one filled level for every 20 anions, which in oxides usually puts it 0.2 to 0.7 eV under the highest, and with nitrogen can put it further. Its conduction edge passes over up to as many empty levels that are spread over fewer than ten atoms.", "run_times": ["r²SCAN and HSE06 on the channel's crystal (8 atoms): 8 s on 16 vCPUs (Intel Xeon).", "melt, quench and vibrations of the glass with PET-MAD, 6 runs (117 atoms): 1,626 to 2,444 s each on 4 vCPUs (AMD EPYC).", "r²SCAN relaxation of the glass in the DFT code, 6 runs (117 atoms): 111 to 686 s each on 16 vCPUs (AMD EPYC, Intel Xeon).", "levels of the glass in the DFT code, once with HSE06 and twice with dielectric-dependent PBE0, 6 runs (117 atoms): 167 to 436 s each on 16 vCPUs (AMD EPYC, Intel Xeon).", "melt and quench of the insulator on the channel with PET-MAD, 10 runs (288 atoms): 815 to 1,579 s each on 16 vCPUs (AMD EPYC, Intel Xeon).", "r²SCAN relaxation of the stack in the DFT code, 10 runs (384 atoms): 154 to 683 s each on 16 vCPUs (AMD EPYC, Intel Xeon)."]}